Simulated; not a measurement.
{"formula": "SrSiO3", "space_group": "Pm-3m", "property": "point defect", "of": {"defect": "interstitial O"}, "method": {"name": "HSE06 supercell at one k-point, with the atoms held where r²SCAN left them after a search in PBEsol, and corrected for its size", "program": "VASP 6.6.1, with our DFT code for the band gap and the permittivities, and pydefect 0.10.1 for the correction"}, "notes": ["Only its likeliest places were calculated, so a lower one may have been missed. Only the nearest neighbours are listed, so longer bonds may be left out.", "The remaining notes are on the crystal's structure and ground state.", "The gap in r²SCAN is typically 20 to 30% too narrow, by our tests."], "caution": "Some of these results are doubtful; see the notes after them.", "structure": {"cell": {"a": 3.658}, "sites": [["Sr", "1a", 0, 0, 0], ["Si", "1b", 0.5, 0.5, 0.5], ["O", "3c", 0, 0.5, 0.5]], "relaxed_in": "r²SCAN", "starting_structure": "a calculated one from the Materials Project"}, "values": {"host_band_gap_eV": 4.71, "stable_charges": [0, -2], "transition_levels": [{"charges": "0/-2", "above_valence_band_eV": 4.33, "below_conduction_band_eV": 0.39}]}, "ground_state": {"method": "r²SCAN", "program": "our DFT code", "energy_above_hull_meV_per_atom": 278, "magnetic_order": "none"}, "notes_on_the_results": {"notes": ["Charges from +2 to −2 were calculated, in a supercell of 80 atoms whose images lie 10.3 Å apart. There, at one mean-value k-point, away from Γ, VASP relaxed 16 defect structures with PBEsol, and then, with r²SCAN, the best at each charge that the defect held. A relaxation stops, often at its first step in the second functional, once it is predicted to gain under 4 meV more in the first or 8 meV in the second, and that gain is counted. One that runs out of steps may have up to 50 meV left. The size correction (after Kumagai and Oba) uses a static permittivity of 21.", "VASP then ran HSE06 on four of the defect's structures and on the perfect cell, with the atoms held. Those are the states that were stable in r²SCAN or might become so, and the hybrid hasn't tested any other charge. The valence-band top is the perfect cell's highest level, moved by r²SCAN's step from its k-point to the true top, and the gap of 4.7 eV is HSE06's by our DFT code.", "As the Fermi level rises through the gap, the defect's charge goes from 0 to −2. (0/−2) lies 4.33 eV above the valence-band top and 0.39 eV below the conduction-band bottom. It takes more than one electron at once (negative U), and there the charge −1 lies 0.65 eV higher. No positive state was found to be stable in the gap.", "Counting from the valence-band top, the study from r²SCAN's energies, in the same gap, has (0/−2) at 4.42 eV.", "At a charge of −2, it has 2 Si at 1.69 Å, 1 O at 2.04 Å and 2 Sr at 2.20 Å, and one O atom has moved 0.9 Å away from it. At a charge of 0, it has 1 O at 1.43 Å and 1 Si at 1.69 Å, and one O atom has moved 0.7 Å away from it.", "At a charge of 0, HSE06 leaves a force of 1.6 eV/Å, net of any in the perfect cell, on an atom, so that state might gain up to some tenths of an eV by relaxing.", "HSE06 often makes so wide a gap too narrow, by a few tenths of an eV or, in the widest, by over 2 eV, so levels may lie further from one edge or both than is given, and one just inside the true gap may be missed.", "The remaining notes are on the crystal's structure and ground state.", "The crystal lies 278 meV per atom above another structure of this formula, a measured one (COD 2006166) in space group C2/c."], "on_the_method": {"known_error": "This sort of defect wasn't checked systematically, but donors' levels deeper than 0.1 eV were 0.3 eV from measured ones on average, and anion vacancies' 0.5 eV."}}, "run_times": {"this_property": ["Our DFT code, r²SCAN single point (5 atoms, 256 k-points): 5 s on 4 vCPUs (Intel Xeon Platinum 8259CL).", "Our DFT code, HSE06 single point with band energies (5 atoms, 5×5×5 k-mesh, bands at 1 k-point): 6 s on 16 vCPUs (AMD EPYC).", "Our DFT code, r²SCAN single point with band energies (5 atoms, 500 k-points, bands at 4 k-points): 5 s on 4 vCPUs (AMD EPYC).", "Our DFT code, r²SCAN DFPT Γ-point phonons, permittivity and Born charges with their ground state (5 atoms, 256 k-points, further k-points of its own for the field's response): 11 s on 4 vCPUs (AMD EPYC).", "pydefect, finite-size charge corrections, 24 runs: 2 s each on 4 vCPUs (Intel Xeon), summing to 48 s.", "Its runs, timed or not, include those on the perfect crystal, and the semilocal search for the defect's structures."]}}